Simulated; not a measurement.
{"formula": "Au12In3Ga", "space_group": "P4/mmm", "property": "optical response and colour of a metal", "method": {"name": "r²SCAN", "program": "dft", "known_error": "In our tests on 21 metals, its reflectance near 633 nm missed the measured one by 4 percentage points in the median, but by 19 to 28 in copper, TiN and AuAl₂, and in an earlier test by 38 in VN."}, "notes": ["The spectrum is that of independent particles, without local fields or spin–orbit coupling. The free electrons' damping isn't calculated, but taken as 0.1 eV. The transitions between bands are smeared by 0.1 eV, and their lifetimes, which would smooth peaks and dips, are left out.", "A reflectance is a flat surface's at normal incidence, and the colour is that of its mirror reflection in daylight. They and ε are means over polarisations. The film is free-standing and has that mean ε, and the sunlight is AM1.5G. The sphere is far smaller than the wavelength, and a value for a range is a mean over photon energy.", "r²SCAN puts the filled d bands of Au too high, so any transitions from them begin too low, in a true metal by some tenths of an eV.", "The lowest plasmon is taken as the first energy at which ε₁ rises through zero with an ε₂ under 2, or under 5 if that zero is sharp."], "structure": {"cell": {"a": 4.182, "c": 16.546}, "sites": [["Au", "1a", 0, 0, 0], ["Au", "1b", 0, 0, 0.5], ["Au", "2g", 0, 0, 0.2543], ["Au", "4i", 0, 0.5, 0.1271], ["Au", "4i", 0, 0.5, 0.381], ["In", "1c", 0.5, 0.5, 0], ["In", "2h", 0.5, 0.5, 0.2538], ["Ga", "1d", 0.5, 0.5, 0.5]], "relaxed_in": "r²SCAN", "starting_structure": "a calculated one from the Alexandria database"}, "values": {"unscreened_plasma_energy_of_free_electrons_eV": 7.6, "least_unscreened_plasma_energy_over_polarisations_eV": 7.35, "polarisation_of_plasmon_and_onset": "none, as they are those of the mean ε", "lowest_plasmon_eV": null, "interband_onset_eV": null, "reflectance_percent": {"450 nm": 58, "550 nm": 71, "633 nm": 75, "650 nm": 75}, "permittivity_at_633_nm": {"ε1": -15, "ε2": 12}, "interband_ε2": {"0.5 eV": 56, "0.75 eV": 17, "1 eV": 14, "1.25 eV": 13, "1.5 eV": 13, "2 eV": 11, "3 eV": 7.2, "5 eV": 5.1}, "plasmonic_quality_−ε1/ε2_at_633_nm": 1.3, "colour_CIELAB": {"L*": 87, "a*": 1, "b*": 11, "C*": 11}, "sunlight_absorbed_by_an_opaque_piece_percent": 23, "daylight_through_a_10_nm_film_percent": 36, "width_of_hyperbolic_range_eV": 0.0, "absorption_of_a_small_sphere_in_water_um2_per_um3": {"400 to 700 nm": 24, "700 to 1350 nm": 2.7}, "mean_interband_ε2_from_800_to_2500_nm": 18}, "ground_state": {"method": "r²SCAN", "program": "dft", "energy_above_hull_meV_per_atom": 46, "magnetic_order": "none"}, "notes_on_the_results": {"notes": ["The free electrons' plasma energy is 7.60 eV (7.7 across c and 7.4 along c). The mean ε₁ first rises through zero at 5.80 eV, but with an ε₂ of 5.0 that is too damped to count as a plasmon. With such a loss a zero counts only if its width is under a fifth of its energy, and this one's width is more than that energy. The mean ε has no plasmon up to 22 eV.", "The mean ε₂ of the transitions between bands is already over 1 at 0.3 eV, the lowest energy that is looked at, so no onset is given.", "The absorption of a small sphere of it in water has no strong, clear peak between 0.5 and 5 eV, but rises to 83 μm² per μm³ by 5 eV. The sphere's plasmon needs ε₁ near −3.5 and a small ε₂.", "From 5.77 eV to 5.85 eV, ε₁ is negative for one polarisation and positive for another, and that is the widest of several such stretches. But to count as hyperbolic it has to be larger in size than ε₂ in both, and no such range is 0.05 eV wide. Within that stretch it comes nearest at 5.81 eV, where ε is 0.03 + 5.0i across c and −0.03 + 4.9i along c."]}, "run_times": {"this_property": ["r²SCAN single point with independent-particle optics (16 atoms, 256 k-points, 128-point k-mesh for the optics, 229 bands, k·p interpolation between the k-points): 3.5 min on 4 vCPUs (Intel Xeon)."]}}